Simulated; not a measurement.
{"formula": "RbYBeTe3", "space_group": "Cmcm", "property": "orbital make-up of the electronic states", "method": {"name": "r²SCAN+rVV10, with Löwdin's projections of the states", "program": "our DFT code", "known_error": "In our tests on 61 crystals, our DFT code and VASP agreed within 0.05 eV on a centre and 1 point on a share nine times in ten, but another choice of orbitals often changes a share by 10 to 60% of itself, and typically moves a centre by 0.1 eV, or by 0.3 for an early metal's d and 0.7 for a metal's p."}, "notes": ["Our DFT code projects the states on free atoms' orbitals, made orthogonal by Löwdin's method, and our own script averages over energy, so counts and shares are approximate.", "A shell's centre is the mean energy of the middle 80% of its filled states, over all its element's atoms, and its marks are the means around their 10% and 90% points. Its count includes its share of the bonds, so a formally empty shell has one too.", "Energies are from the valence-band top, and states are counted down to −17 eV. A shell may have gaps between its marks, so its centre is a mean and needn't be a level. Weight in a distant band can pull a mark far out, and the centre too.", "The shares of the highest filled and the lowest empty state are means over any states that are degenerate with them. Those within 0.3 eV can differ, since a flatter band nearby can outweigh that state.", "The rest of the states lies in shells that aren't named, such as most elements' outer s, or in no orbital, as between the atoms. Most metals' empty p shells aren't projected on, so their neighbours' counts and shares take in part of that weight.", "The d shell of Y is wide enough to take in part of the neighbours' states, so its weight in the filled states can be too high.", "These states are calculated without spin–orbit coupling, which would split Rb 4p and Te 5p.", "The remaining notes are on the crystal's structure and ground state.", "The gap in r²SCAN+rVV10 is typically 20 to 30% too narrow, by our tests.", "With spin–orbit coupling a gap in r²SCAN+rVV10 is usually too narrow, so it needn't be nearer the real one than the gap without."], "values": {"filled_shells": {"Rb 4p": {"electrons_per_atom": 6.0, "centre_eV": -11.25, "lower_mark_eV": -11.5, "upper_mark_eV": -10.7}, "Y 4d": {"electrons_per_atom": 1.8, "centre_eV": null, "lower_mark_eV": null, "upper_mark_eV": -1.2}, "Te 5s": {"electrons_per_atom": 1.7, "centre_eV": -10.52, "lower_mark_eV": -11.4, "upper_mark_eV": -8.3}, "Te 5p": {"electrons_per_atom": 4.6, "centre_eV": -2.03, "lower_mark_eV": -3.7, "upper_mark_eV": -0.8}}, "shares_within_0.3_eV_of_the_valence_band_top_percent": {"Te 5p": 95, "Y 4d": 2, "the rest": 2}, "shares_within_0.3_eV_of_the_conduction_band_bottom_percent": {"Y 4d": 68, "Te 5p": 10, "Te 5s": 1, "the rest": 22}, "shares_of_the_highest_filled_state_percent": {"Te 5p": 99, "the rest": 1}, "shares_of_the_lowest_empty_state_percent": {"Y 4d": 68, "Te 5p": 7, "the rest": 24}}, "structure": {"cell": {"a": 4.282, "b": 15.957, "c": 11.548}, "sites": [["Rb", "4c", 0, 0.2587, 0.25], ["Y", "4a", 0, 0, 0], ["Be", "4c", 0, 0.5402, 0.25], ["Te", "4c", 0, 0.9431, 0.25], ["Te", "8f", 0, 0.3741, 0.5722]], "relaxed_in": "r²SCAN+rVV10", "starting_structure": "a calculated one from the Open Quantum Materials Database"}, "ground_state": {"method": "r²SCAN+rVV10", "program": "our DFT code", "energy_above_hull_meV_per_atom": 40, "magnetic_order": "none"}, "notes_on_the_results": {"notes": ["Part of Y 4d lies far down, among the s bands, which pull its lower mark down to −9.1 eV, and can pull its centre too, which comes out at −2.79 eV, so neither is given as a value.", "The highest energy at which Rb 4p holds most of the states is −10.97 eV, with no empty range between that and the next filled states."]}, "run_times": {"this_property": ["Our DFT code, r²SCAN+rVV10 single point with density of states (12 atoms, 108 k-points, 980-point k-mesh for the density of states): 23 s on 16 vCPUs (AMD EPYC)."]}}